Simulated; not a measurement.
{"formula": "Tb2O2S", "space_group": "P-3m1", "property": "lattice thermal conductivity", "of": {"temperature_K": 600}, "method": {"name": "the phonons' Boltzmann equation with three-phonon, four-phonon and isotope scattering, and wave-like tunnelling between branches, on forces from r²SCAN", "program": "Our DFT code, phono3py 4.13 and FourPhonon 1.3, with our own scripts for the force constants", "known_error": "In our test of r²SCAN near 300 K on 44 crystals that are bonded in three dimensions, it lay typically 13% above single crystals' measured values and 50% above polycrystals', and one in ten was off by a factor of 2."}, "notes": ["The crystal is taken as perfectly ordered, and any mixing of its elements on one kind of site, as in a solid solution, would usually lower the conductivity, and greatly if their masses differ widely.", "The conductivity is a mean over directions, for the perfect lattice as it is at 0 K, whether or not that survives to this temperature.", "The force constants were fitted to the forces in 114 randomly displaced supercells, with Born charges found by perturbation theory in our DFT code with r²SCAN.", "The strongest bonds set the cubic forces' share, which says little of a loosely held atom.", "The carriers' medians are weighted by the heat that each mode carries, and that of the free path needn't be the product of the other two. These medians follow whichever modes still carry the heat, so more scattering can raise them.", "Branches are counted from the lowest at each wavevector.", "The phonons' mesh has 2,601 wavevectors, and a listed mode's share of the heat is that of all its equivalent wavevectors together. The modes nearest Γ also stand for the longer waves that the mesh misses, so their shares, and those of the lowest frequencies, depend on the mesh.", "Tunnelling between branches is in the conductivity, and is left out of the shares of the heat and of the medians.", "The grains' walls are taken to scatter every phonon. The values by axis within one grain have the bulk crystal's tunnelling.", "The 4f levels of Tb, which scatter phonons and hold heat in a real crystal, are left out.", "Wavevectors q are in the reciprocal axes of the conventional cell.", "Our tests of these vibrations against measurement had no crystal with a partly filled 4f shell in the core.", "The remaining notes are on the crystal's structure and ground state.", "Tb is calculated as trivalent, with its 4f electrons held in the core, so their moment and levels are left out. Its PAW file is pslibrary's, regenerated with an added f projector that was set by agreement with VASP.", "Tb's filled 4f level can really lie above the anions' bands, and narrow the gap greatly.", "The gap in r²SCAN is usually too narrow, unless a real 4f level lies inside it."], "structure": {"cell": {"a": 3.812, "c": 6.618}, "sites": [["Tb", "2d", "1/3", "2/3", 0.2827], ["O", "2d", "1/3", "2/3", 0.6289], ["S", "1a", 0, 0, 0]], "relaxed_in": "r²SCAN", "starting_structure": "a calculated one from the Materials Project"}, "values": {"conductivity_W_per_m_K": 7.2, "conductivity_by_axis_W_per_m_K": {"a": 8.1, "b": 8.1, "c": 5.5}, "isotopically_pure_conductivity_W_per_m_K": 7.2, "conductivity_in_100_nm_grains_W_per_m_K": 4.9, "conductivity_by_axis_within_one_100_nm_grain_W_per_m_K": {"a": 5.9, "b": 5.9, "c": 3.1}, "frequency_below_which_heat_is_carried_in_100_nm_grains_cm-1": {"50%": 87, "90%": 181}, "percent_of_heat_by_the_lowest_three_branches_in_100_nm_grains": 74, "lattice_thermal_diffusivity_mm2_per_s": 3.0, "isochoric_heat_capacity_MJ_per_m3_K": 2.38, "heat_carriers": {"median_free_path_nm": 28, "median_speed_km_per_s": 2.6, "median_lifetime_ps": 10, "percent_of_heat_capacity_that_carries_half_the_heat": 1.8}, "frequency_below_which_heat_is_carried_cm-1": {"50%": 71, "90%": 151}, "percent_of_heat_by_frequency_cm-1": {"0 to 25": 7, "25 to 50": 26, "50 to 75": 20, "75 to 100": 20, "100 to 125": 11, "125 to 150": 6, "150 to 175": 3, "175 to 200": 2, "200 to 225": 1, "over 225": 5}, "percent_of_heat_by_branch": {"1": 27, "2": 24, "3": 30, "4": 6, "5": 5, "6": 2, "7 to 15": 5}, "modes_that_carry_the_most_heat": [{"branch": 3, "at": "q = (1/17, 0, 0)", "equivalent_wavevectors": 6, "frequency_cm-1": 32, "speed_km_per_s": 5.3, "lifetime_ps": 58, "percent_of_heat": 4.8}, {"branch": 3, "at": "q = (0, 0, 1/9)", "equivalent_wavevectors": 2, "frequency_cm-1": 29, "speed_km_per_s": 5.2, "lifetime_ps": 170, "percent_of_heat": 4.7}, {"branch": 3, "at": "q = (1/17, 0, 1/9)", "equivalent_wavevectors": 6, "frequency_cm-1": 44, "speed_km_per_s": 5.2, "lifetime_ps": 36, "percent_of_heat": 2.5}, {"branch": 1, "at": "q = (1/17, 0, 0)", "equivalent_wavevectors": 6, "frequency_cm-1": 17, "speed_km_per_s": 2.8, "lifetime_ps": 94, "percent_of_heat": 2.2}, {"branch": 1, "at": "q = (0, 1/17, 1/9)", "equivalent_wavevectors": 6, "frequency_cm-1": 25, "speed_km_per_s": 3.0, "lifetime_ps": 88, "percent_of_heat": 2.0}, {"branch": 3, "at": "q = (0, 1/17, 1/9)", "equivalent_wavevectors": 6, "frequency_cm-1": 43, "speed_km_per_s": 5.1, "lifetime_ps": 21, "percent_of_heat": 1.4}, {"branch": 3, "at": "q = (1/17, 1/17, 1/9)", "equivalent_wavevectors": 12, "frequency_cm-1": 62, "speed_km_per_s": 4.9, "lifetime_ps": 14, "percent_of_heat": 1.4}, {"branch": 2, "at": "q = (1/17, 0, 1/9)", "equivalent_wavevectors": 6, "frequency_cm-1": 25, "speed_km_per_s": 3.0, "lifetime_ps": 55, "percent_of_heat": 1.3}], "heat_capacity_weighted_anharmonic_linewidth_percent_of_frequency": 2.5, "cubic_forces_at_classical_thermal_displacements_percent_of_harmonic": 20, "four_phonon_percent_of_heat_carrying_phonons_scattering": 8, "tunnelling_percent_of_conductivity": 2}, "ground_state": {"method": "r²SCAN", "program": "our DFT code", "energy_above_hull_meV_per_atom": 0, "magnetic_order_without_4f_moments": "none"}, "notes_on_the_results": {"notes": ["The conductivity would be 10% higher without four-phonon scattering, and 2% lower in the relaxation-time approximation.", "Our own correction for the longest sound waves, which phono3py's mesh samples poorly, gives 9% of the conductivity.", "Tunnelling isn't calculated again for the mean values without four-phonon scattering, with one isotope of each element and in grains, but is held at 0.16 W/(m K).", "By the fitted force constants, the lowest optical mode at Γ is 108 cm⁻¹, moving the atoms mostly perpendicular to c, with 98% of its kinetic energy on Tb; and the lowest mode of the waves that double the cell, at A, is 64 cm⁻¹, moving the atoms mostly perpendicular to c, with 93% of its kinetic energy on Tb.", "A separate calculation of its harmonic spectrum, by frozen waves, found no imaginary mode at its own wavevectors."]}, "run_times": {"this_property": ["Drawing of randomly displaced supercells: 1 s on 4 vCPUs (AMD EPYC).", "Our DFT code, r²SCAN single point, 118 runs: from 7 s (20 atoms, 2×2×2 k-mesh) to 25 s (30 atoms, 18 k-points) on 4 vCPUs (AMD EPYC), summing to 24 min.", "Our DFT code, r²SCAN DFPT permittivity and Born charges with their ground state (5 atoms, 144 k-points, 144-point k-mesh for the field's response in a reduced basis, 400-point k-mesh for the sum of the electric susceptibility): 53 s on 4 vCPUs (AMD EPYC).", "phono3py and FourPhonon, phonon Boltzmann transport with three-phonon scattering and randomly sampled four-phonon processes, after a fit of force constants to given forces (5 atoms, 2,601 three-phonon q-points): 2.2 min on 16 vCPUs (Intel Xeon).", "Together these used 2.3 vCPU-hours."]}}